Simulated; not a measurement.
{"formula": "SrMnGe", "space_group": "P4/nmm", "property": "magnetic ordering temperature, exchange couplings and magnons", "method": {"name": "r²SCAN linear response, with a classical Monte Carlo", "program": "The DFT code and UppASD 6.0.2"}, "notes": ["The spins are turned slightly, with all the electrons free to relax, and the energy is mapped on E = −Σ J e·e over pairs of unit vectors, so a positive J favours parallel spins.", "The Curie–Weiss temperature is much rougher than an ordering temperature, and can have the wrong sign where couplings compete.", "A coupling's neighbours are the number of such pairs that an atom of its first site has, on average.", "With the same couplings, quantum spins S would have mean-field and Curie–Weiss temperatures (S + 1)/S times as large as these classical ones.", "The remaining notes are on the crystal's structure and ground state.", "A crystal with this formula and space group has been made, but this one began from another, predicted structure, and needn't have the same arrangement of atoms.", "r²SCAN+rVV10 can choose the wrong magnetic order, or give one to a crystal that really has none."], "caution": "Some of these results are doubtful; see the notes after them.", "structure": {"origin_choice": 2, "cell": {"a": 4.378, "c": 7.426}, "sites": [["Sr", "2c", 0.25, 0.25, 0.3306], ["Mn", "2a", 0.75, 0.25, 0], ["Ge", "2c", 0.25, 0.25, 0.7976]], "relaxed_in": "r²SCAN+rVV10", "starting_structure": "a guess, made by putting other elements into a structure that a learned potential had relaxed, and scaling its cell"}, "values": {"neel_temperature_K": 281, "mean_field_temperature_K": 740, "curie_weiss_temperature_K": -1380, "model_keeps_the_order": true, "magnon_bandwidth_meV": 86, "fastest_magnon_speed_km_per_s": 24, "slowest_magnon_speed_km_per_s": 14, "mean_spins_with_what_they_induce_μB": {"Mn": 4.54}, "chief_couplings": [{"pair": "Mn–Mn", "distance_Å": 3.1, "neighbours": 4, "spins": "opposed", "J_meV": -69.3}, {"pair": "Mn–Mn", "distance_Å": 4.38, "neighbours": 4, "spins": "parallel", "J_meV": -21.4}, {"pair": "Mn–Mn", "distance_Å": 6.92, "neighbours": 8, "spins": "opposed", "J_meV": 1.1}, {"pair": "Mn–Mn", "distance_Å": 9.67, "neighbours": 8, "spins": "opposed", "J_meV": -1.0}]}, "measured": ["The measured magnetic order is antiferromagnetic (quoted by Guin et al., Advanced Materials, 2021).", "A real order can be non-collinear, or repeat over a longer distance than any of the few arrangements that are calculated."], "ground_state": {"method": "r²SCAN+rVV10", "program": "dft", "energy_above_hull_meV_per_atom": 0, "magnetic_order": "antiferromagnetic"}, "notes_on_the_results": {"notes": ["In this calculation it has a gap of only 0.08 eV. That is judged on a k-mesh, between whose points so narrow a gap may close.", "All of one atom's couplings add up to: Mn +191 meV. In such a sum each counts as positive where it favours this order. The model fades them out between 7 and 14 Å, and each sum is of the faded ones, though the chief couplings are given whole. In the model, parallel spins lie 274 meV per spin above this order, with the structure held.", "In the model this order is stable against every small turn, so no spiral, canting or other order lies lower.", "Couplings that oppose this order cancel 34% of those that favour it. The Monte Carlo's figure is sensitive to errors in that share.", "The magnons are from linear spin-wave theory without anisotropy. The highest magnons lie above this calculation's gap of about 0.08 eV, though the theory assumes that they lie far below the electrons' own excitations. So their bandwidth may be far too high.", "The response is on a k-mesh of 128 points, with a smearing of 0.05 eV. The DFT code warned that this smearing is too wide for a gap on that mesh, so the couplings may be far from those at 0 K. The DFT code warned that this mesh is coarse for partly filled bands, so the couplings may be far off.", "For Cr, Mn, Fe and Ni, r²SCAN's couplings are usually too strong (judging by Alaei et al., arXiv:2504.15764). Classical spins order too low, which partly hides that in the temperature.", "The remaining notes are on the crystal's structure and ground state.", "The crystal's relaxation moved far from the starting structure.", "The crystal's strongest bonds, judged by their lengths, formed layers before its relaxation, and now form a three-dimensional network.", "Calculated moments can open a gap as narrow as this crystal's in one that is really a metal, as r²SCAN's do in TaSe₂, though a real gap may also be wider."]}, "run_times": {"this_property": ["r²SCAN single point (12 atoms, 50 k-points, spin-polarised, light settings): 9 s on 4 vCPUs (AMD EPYC).", "r²SCAN single point with exchange couplings (12 atoms, 128 k-points, spin-polarised): 5.3 min on 16 vCPUs (Intel Xeon).", "UppASD, classical Heisenberg Monte Carlo temperature scan with the model's ground state and spin waves (4 spins and 316 couplings per cell, supercells of some thousands of spins): 4.7 min on 2 vCPUs (AMD EPYC).", "Together these used 96 vCPU-minutes."]}}